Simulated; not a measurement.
{"formula": "C12H20CoN10O6", "space_group": "P-1", "property": "band gap", "method": {"name": "HSE06, without phonons or spin–orbit coupling", "program": "dft", "known_error": "In our tests on 44 magnetic insulators of 3d metals, HSE06 missed the measured gap, mostly an edge of absorption, by 0.7 eV on average, and was usually too wide."}, "notes": ["Excitations within a partly filled d shell can absorb light far below this gap.", "Coordinates of k are in the reciprocal axes of the conventional cell.", "The remaining notes are on the crystal's structure and ground state.", "r²SCAN+rVV10 can choose the wrong magnetic order, or give one to a crystal that really has none."], "caution": "The crystal's structure or ground state is in some doubt; see the notes after the results.", "structure": {"cell": {"a": 6.975, "b": 7.695, "c": 8.555, "alpha": 92.51, "beta": 89.36, "gamma": 100.13}, "sites": [["Co", "1a", 0, 0, 0], ["C", "2i", 0.134, 0.1115, 0.6752], ["C", "2i", 0.1595, 0.3458, 0.8533], ["C", "2i", 0.1842, 0.2219, 0.5527], ["C", "2i", 0.2109, 0.4658, 0.7382], ["C", "2i", 0.2212, 0.4044, 0.583], ["C", "2i", 0.2666, 0.5288, 0.4589], ["O", "2i", 0.171, 0.1579, 0.1643], ["O", "2i", 0.2134, 0.8384, 0.9725], ["O", "2i", 0.4831, 0.9046, 0.7473], ["N", "2i", 0.1184, 0.1708, 0.8237], ["N", "2i", 0.2421, 0.4906, 0.3052], ["N", "2i", 0.2976, 0.6432, 0.2366], ["N", "2i", 0.3357, 0.7013, 0.4849], ["N", "2i", 0.3537, 0.7682, 0.3442], ["H", "2i", 0.1036, 0.9695, 0.6551], ["H", "2i", 0.1468, 0.3911, 0.9741], ["H", "2i", 0.1773, 0.2823, 0.2017], ["H", "2i", 0.1945, 0.1659, 0.4354], ["H", "2i", 0.2511, 0.7648, 0.0535], ["H", "2i", 0.235, 0.6054, 0.7697], ["H", "2i", 0.3009, 0.1315, 0.1888], ["H", "2i", 0.3231, 0.8707, 0.8996], ["H", "2i", 0.4318, 0.8321, 0.6532], ["H", "2i", 0.4681, 0.9747, 0.2897]], "relaxed_in": "r²SCAN+rVV10", "starting_structure": "a measured one from the Crystallography Open Database"}, "values": {"band_gap_eV": 3.83, "gap_type": "direct", "valence_top_at": "Γ", "conduction_bottom_at": "Γ", "least_direct_gap_eV": 3.83}, "ground_state": {"method": "r²SCAN+rVV10", "program": "dft", "energy_above_hull_meV_per_atom": 195, "band_gap_eV": 1.69, "magnetic_order": "ferromagnetic", "kind_of_order_is_decided_in_this_method": false}, "notes_on_the_results": {"notes": ["Both edges belong to the minority spin.", "The valence bands are as high at the zone-boundary point k = (0, 0.5, −0.5), to within 0.01 eV.", "The conduction bands are as low at the zone-boundary point k = (0.5, 0, 0), to within 0.01 eV.", "The remaining notes are on the crystal's structure and ground state.", "Its volume ends 6% smaller than in the measured structure from which it began. The calculation leaves out thermal and zero-point expansion.", "The magnetic order is undecided, since the lowest states are too close to rank with confidence."]}, "run_times": {"this_property": ["HSE06 single point with band energies (49 atoms, 3×3×3 k-mesh, bands at 8 k-points, spin-polarised): 63 s on 32 vCPUs (AMD EPYC)."]}}